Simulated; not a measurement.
{"material": "GaN with Zn on 33.3% of the cation sites and Nb on 16.7% of the cation sites, stress-free", "series": ["GaN with 16 X on cation sites and 8 Nb on cation sites, in a cell of 48 formula units, stress-free: the element X changes", "GaN with 2n Zn on cation sites and n Nb on cation sites, in a cell of 48 formula units, stress-free: the number n changes", "GaN with 16 Zn on cation sites and 8 X on cation sites, in a cell of 48 formula units, stress-free: the element X changes"], "method": "Plane-wave PAW DFT in our DFT code, with static nuclei, in a neutral periodic cell of 48 formula units, Ga24Zn16Nb8N48. Structures were searched with the learned potential PET-MAD, which also proposed the steps, and relaxed on r²SCAN+rVV10's forces at the k-point (¼, ¼, ¼). Values in r²SCAN, PBEsol and LDA are each relaxed again in that functional, on its own lattice, and HSE06's are single points on the r²SCAN+rVV10 structures. Energies, gaps and charges are taken on four k-points that include Γ, after a search for lower electronic states, which also tries spin in the main method, and in the others if the gap is narrow. A gap is between the last filled and the first empty level there, a defect's included. The smooth cutoff is centred at 570 eV, or 510 eV in HSE06. The cell's size and c/a are free, and it keeps its hexagonal or cubic shape. The cations are in one fixed quasi-random arrangement. Coordinations are Hoppe's effective ones, with their weighted bond lengths. The layered structure is the wurtzite's own cell, relaxed with each column's mean buckling held at zero, so it needn't be a minimum. Rock salt and zinc blende have a quasi-random arrangement of their own. Two cells' levels are lined up by the mean electrostatic potential at their N atoms. There is no vibrational, surface or interface energy.", "known_errors": ["The checks against measurements give mean differences, for r²SCAN+rVV10 unless another method is named. Our marks were set beforehand. A value's is in brackets, and changes between compositions or stresses have to be within 50% of their size, with 80% going the right way.", "The lattice constant a, against AlScN and GaScN films: 0.8% off on 13 values (mark 1%); the changes are 31% off; 9 of 9 go the right way. This met our marks.", "The ratio c/a, against AlScN, AlBN, GaScN and ZnMgO films: 0.9% off on 20 values (mark 1.5%); the changes are 33% off; 12 of 12 go the right way. This met our marks.", "The HSE06 gap, against AlScN, AlBN, AlYN and ZnMgO films: 12% off on 13 values (mark 10%); the changes are 39% off; 7 of 8 go the right way. This missed our marks.", "The dopant's share past which rock salt is lower than wurtzite, against where it first appears in films: 33% off on 4 values (mark 25%). This missed our marks. It's 49% against 35 to 40% in AlScN, 37% against 58% in ZnMgO, and 19% against 30% in AlCrN.", "Other dopants weren't checked, nor the effects of vacancies or strain.", "VASP's r²SCAN+rVV10 differs by 1% on 7 energies (of 339 meV per formula unit on average).", "In undoped crystals, on 33 energies (of 350 meV per formula unit on average), the differences from the RPA are 3% for r²SCAN+rVV10, 5% for r²SCAN, 9% for PBEsol, 6% for LDA and 4% for HSE06.", "A doped cell's stress-free phases are searched twice, the second time harder. So a lower form may remain.", "Another quasi-random arrangement of the dopants changed 36 energies between phases by 5% on average, and 27 meV per formula unit at most."], "energy_over_the_wurtzite_phase_meV_per_formula_unit": {"layered hexagonal (held flat)": {"r²SCAN+rVV10": 211.2, "r²SCAN": 220.4, "PBEsol": 195.8, "LDA": 200.0, "HSE06": 215.2, "methods_agree_on_the_sign": "yes"}, "rock salt": {"r²SCAN+rVV10": 478.5, "r²SCAN": 532.6, "PBEsol": 462.2, "LDA": 466.5, "HSE06": 529.1, "methods_agree_on_the_sign": "yes"}, "zinc blende": {"r²SCAN+rVV10": 31.3, "r²SCAN": 31.3, "PBEsol": 26.9, "LDA": 27.8, "HSE06": 37.4, "methods_agree_on_the_sign": "yes"}}, "lowest_of_these": {"r²SCAN+rVV10": "wurtzite", "r²SCAN": "wurtzite", "PBEsol": "wurtzite", "LDA": "wurtzite", "HSE06": "wurtzite"}, "changes": {"from": "GaN, stress-free", "the layered hexagonal (held flat) phase's energy over the wurtzite phase's, in meV per formula unit": {"r²SCAN+rVV10": -279.0, "r²SCAN": -275.0, "PBEsol": -272.3, "LDA": -287.0, "HSE06": -274.5, "methods_agree_on_the_sign": "yes"}, "the rock salt phase's energy over the wurtzite phase's, in meV per formula unit": {"r²SCAN+rVV10": -412.8, "r²SCAN": -414.5, "PBEsol": -398.3, "LDA": -414.1, "HSE06": -426.0, "methods_agree_on_the_sign": "yes"}, "the zinc blende phase's energy over the wurtzite phase's, in meV per formula unit": {"r²SCAN+rVV10": 17.6, "r²SCAN": 17.3, "PBEsol": 15.3, "LDA": 17.0, "HSE06": 18.5, "methods_agree_on_the_sign": "yes"}, "the wurtzite phase's gap, in eV": {"r²SCAN+rVV10": -1.37, "r²SCAN": -1.33, "PBEsol": -1.09, "LDA": -1.4, "HSE06": -1.47, "methods_agree_on_the_sign": "yes"}, "the wurtzite phase's last filled and first empty levels, in eV": {"HSE06": [1.19, -0.28]}}, "phases": {"wurtzite": {"search": "PET-MAD relaxed 51 starts, of which 51 kept this phase, and r²SCAN+rVV10 refined 2.", "r²SCAN+rVV10": {"a_A": 3.259, "c_A": 5.204, "c_over_a": 1.597, "mean_u": 0.3815, "least_and_most_buckling_of_a_column_A": [0.52, 0.72], "volume_per_cation_site_A3": 23.93, "by_element": {"Ga": {"coordination": 3.9, "bond_A": 1.947, "bader_charge_e": 1.66}, "Nb": {"coordination": 3.9, "bond_A": 1.952, "bader_charge_e": 2.35}, "Zn": {"coordination": 3.8, "bond_A": 2.018, "bader_charge_e": 1.12}, "N": {"coordination": 3.9, "bond_A": 1.972, "bader_charge_e": -1.59}}}, "r²SCAN": {"a_A": 3.267, "c_A": 5.221}, "PBEsol": {"a_A": 3.258, "c_A": 5.205}, "LDA": {"a_A": 3.228, "c_A": 5.153}, "gap_eV": {"r²SCAN+rVV10": 1.0, "r²SCAN": 1.03, "PBEsol": 0.8, "LDA": 0.73, "HSE06": 1.79}}, "layered hexagonal (held flat)": {"r²SCAN+rVV10": {"a_A": 3.377, "c_A": 4.69, "c_over_a": 1.389, "mean_u": 0.5, "least_and_most_buckling_of_a_column_A": [0.0, 0.0], "volume_per_cation_site_A3": 23.15, "by_element": {"Ga": {"coordination": 3.9, "bond_A": 1.967, "bader_charge_e": 1.69}, "Nb": {"coordination": 4.1, "bond_A": 1.99, "bader_charge_e": 2.39}, "Zn": {"coordination": 3.5, "bond_A": 2.016, "bader_charge_e": 1.13}, "N": {"coordination": 3.8, "bond_A": 1.989, "bader_charge_e": -1.62}}}, "r²SCAN": {"a_A": 3.38, "c_A": 4.723}, "PBEsol": {"a_A": 3.375, "c_A": 4.703}, "LDA": {"a_A": 3.346, "c_A": 4.653}, "gap_eV": {"r²SCAN+rVV10": 1.56, "r²SCAN": 1.61, "PBEsol": 1.31, "LDA": 1.26, "HSE06": 2.31}, "last_filled_and_first_empty_levels'_shifts_from_the_wurtzite_phase_eV": {"HSE06": [-0.7, -0.18]}}, "rock salt": {"search": "PET-MAD relaxed 51 starts, of which 51 kept this phase, and r²SCAN+rVV10 refined 2.", "r²SCAN+rVV10": {"a_A": 4.304, "volume_per_cation_site_A3": 19.94, "by_element": {"Ga": {"coordination": 5.6, "bond_A": 2.103, "bader_charge_e": 1.73}, "Nb": {"coordination": 5.2, "bond_A": 2.073, "bader_charge_e": 2.45}, "Zn": {"coordination": 5.7, "bond_A": 2.195, "bader_charge_e": 1.19}, "N": {"coordination": 5.5, "bond_A": 2.127, "bader_charge_e": -1.67}}}, "r²SCAN": {"a_A": 4.317}, "PBEsol": {"a_A": 4.305}, "LDA": {"a_A": 4.265}, "gap_eV": {"r²SCAN+rVV10": 1.34, "r²SCAN": 1.41, "PBEsol": 1.07, "LDA": 1.0, "HSE06": 2.08}, "last_filled_and_first_empty_levels'_shifts_from_the_wurtzite_phase_eV": {"HSE06": [-0.62, -0.33]}}, "zinc blende": {"search": "PET-MAD relaxed 51 starts, of which 51 kept this phase, and r²SCAN+rVV10 refined 2.", "r²SCAN+rVV10": {"a_A": 4.578, "volume_per_cation_site_A3": 23.98, "by_element": {"Ga": {"coordination": 3.9, "bond_A": 1.944, "bader_charge_e": 1.64}, "Nb": {"coordination": 3.9, "bond_A": 1.944, "bader_charge_e": 2.32}, "Zn": {"coordination": 3.8, "bond_A": 2.02, "bader_charge_e": 1.11}, "N": {"coordination": 3.8, "bond_A": 1.97, "bader_charge_e": -1.58}}}, "r²SCAN": {"a_A": 4.59}, "PBEsol": {"a_A": 4.578}, "LDA": {"a_A": 4.534}, "gap_eV": {"r²SCAN+rVV10": 0.79, "r²SCAN": 0.85, "PBEsol": 0.6, "LDA": 0.52, "HSE06": 1.49}, "last_filled_and_first_empty_levels'_shifts_from_the_wurtzite_phase_eV": {"HSE06": [-0.21, -0.5]}}}, "r²SCAN+rVV10_structure_of_the_wurtzite_phase": {"cell_A": [[9.776, 0.0, 0.0], [0.0, 11.288, 0.0], [0.0, 0.0, 10.407]], "fractional_positions": {"Ga": "0.9900 0.0022 0.9955; 0.1656 0.2549 0.9949; 0.9921 0.0006 0.5030; 0.1692 0.2567 0.5000; 0.9946 0.1720 0.7560; 0.1597 0.4210 0.7583; 0.9976 0.6592 0.2429; 0.9976 0.4914 0.5020; 0.9828 0.6565 0.7581; 0.3337 0.1638 0.2564; 0.5000 0.4172 0.2539; 0.4995 0.2540 0.4985; 0.4956 0.9226 0.2567; 0.5136 0.9148 0.7586; 0.8300 0.2547 0.9866; 0.6642 0.9969 0.5038; 0.8310 0.2544 0.5051; 0.6708 0.1621 0.7574; 0.8293 0.4176 0.7522; 0.6655 0.4970 0.9918; 0.8342 0.9161 0.2534; 0.6685 0.4953 0.5044; 0.8297 0.7502 0.5036; 0.6740 0.6618 0.7573", "Nb": "0.0042 0.1683 0.2467; 0.1643 0.7490 0.4877; 0.1620 0.9189 0.7503; 0.3348 0.1701 0.7476; 0.3321 0.6661 0.2387; 0.3390 0.6625 0.7557; 0.6648 0.1665 0.2428; 0.6712 0.6651 0.2422", "Zn": "0.1610 0.4219 0.2533; 0.9986 0.5010 0.0010; 0.1594 0.7492 0.9952; 0.1717 0.9210 0.2459; 0.3421 0.0003 0.0047; 0.5054 0.2547 0.9937; 0.3399 0.0024 0.4951; 0.5068 0.4187 0.7600; 0.3316 0.4912 0.9963; 0.5112 0.7543 0.9886; 0.3335 0.4890 0.5021; 0.5089 0.7539 0.5023; 0.6672 0.9976 0.9938; 0.8383 0.4239 0.2538; 0.8385 0.7501 0.9913; 0.8248 0.9115 0.7607", "N": "0.9950 0.0043 0.1920; 0.1699 0.2418 0.1861; 0.9992 0.1657 0.4376; 0.1597 0.4146 0.4452; 0.0061 0.0098 0.6887; 0.1627 0.2509 0.6900; 0.9998 0.1689 0.9433; 0.1635 0.4109 0.9386; 0.9989 0.5034 0.1920; 0.1631 0.7475 0.1998; 0.9968 0.6654 0.4416; 0.1563 0.9146 0.4520; 0.9972 0.4969 0.6887; 0.1669 0.7479 0.6822; 0.0028 0.6656 0.9337; 0.1586 0.9263 0.9302; 0.3386 0.0048 0.1964; 0.4979 0.2497 0.2002; 0.3318 0.1746 0.4437; 0.5077 0.4150 0.4393; 0.3329 0.9987 0.6970; 0.5041 0.2435 0.6865; 0.3278 0.1717 0.9277; 0.5029 0.4194 0.9477; 0.3392 0.5025 0.1981; 0.5025 0.7553 0.1958; 0.3313 0.6697 0.4298; 0.5062 0.9184 0.4394; 0.3257 0.5019 0.6962; 0.5053 0.7476 0.6950; 0.3330 0.6678 0.9350; 0.4991 0.9187 0.9368; 0.6672 0.0007 0.2029; 0.8355 0.2460 0.1861; 0.6695 0.1668 0.4349; 0.8318 0.4133 0.4459; 0.6638 0.0032 0.6868; 0.8325 0.2485 0.6901; 0.6722 0.1678 0.9413; 0.8285 0.4144 0.9365; 0.6616 0.5014 0.1899; 0.8366 0.7527 0.2013; 0.6746 0.6600 0.4302; 0.8328 0.9167 0.4419; 0.6713 0.5023 0.6872; 0.8326 0.7453 0.6857; 0.6713 0.6596 0.9418; 0.8375 0.9187 0.9481"}}, "run_times": ["one phase's search with PET-MAD, and its r²SCAN+rVV10 relaxations in our DFT code, 6 runs (96 atoms): 89 to 345 s each on 8 vCPUs (AMD EPYC, Intel Xeon).", "one route's r²SCAN+rVV10 relaxations and elastic bands in our DFT code, with starts and steps from PET-MAD (96 atoms): 1,402 s on 8 vCPUs (AMD EPYC).", "r²SCAN+rVV10 single points in our DFT code, with a search for lower electronic states and Bader charges (96 atoms): 3,140 s on 8 vCPUs (Intel Xeon).", "the phases, bands and saddle relaxed again in r²SCAN, in our DFT code, with steps from PET-MAD (96 atoms): 794 s on 8 vCPUs (Intel Xeon).", "r²SCAN single points in our DFT code, with a search for lower electronic states (96 atoms): 645 s on 8 vCPUs (Intel Xeon).", "the phases, bands and saddle relaxed again in PBEsol, in our DFT code, with steps from PET-MAD (96 atoms): 1,059 s on 8 vCPUs (Intel Xeon).", "PBEsol single points in our DFT code, with a search for lower electronic states (96 atoms): 379 s on 8 vCPUs (Intel Xeon).", "the phases, bands and saddle relaxed again in LDA, in our DFT code, with steps from PET-MAD (96 atoms): 1,387 s on 8 vCPUs (Intel Xeon).", "LDA single points in our DFT code, with a search for lower electronic states (96 atoms): 409 s on 8 vCPUs (Intel Xeon).", "HSE06 single points in our DFT code, with a search for lower electronic states (96 atoms): 3,717 s on 16 vCPUs (AMD EPYC)."]}